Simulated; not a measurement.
{"stack_from_the_bottom_up": "ZrN(001) | Rh(111)", "subject": "The electrical resistance and the adhesion of a clean, sharp join of two conductors, as at the floor of a via in a chip's wiring.", "series": ["Sharp joins with ZrN(001) (what changes is the other conductor, and with it the match of the lattices)", "Sharp joins with Rh(111) (what changes is the other conductor, and with it the match of the lattices)"], "method": {"structure": "Plane-wave PAW r²SCAN in our DFT code, at 0 K, with a smooth cutoff centred on 510 eV and no spin–orbit coupling. The slab has 55 atoms and 31 Å², with vacuum beyond it and a dipole correction. Its crystals share one plane lattice, at which each bulk was relaxed along the normal. Each lead's outer planes keep that bulk's spacing, and the upper ones move as one block. The rest was relaxed with 28 k-points in the plane and 0.2 eV of Gaussian smearing, without spin.", "search": "The learned potentials PET-MAD-XS and PET-MAD proposed forms, in 360 relaxations and short anneals. Those varied each crystal's translation and twin, and the number of each lead's atoms at its face (by whole formula units), which come from or go to its bulk. 2 of 2 independent searches ended within 0.01 J/m² of PET-MAD's lowest. r²SCAN relaxed 6 forms, and the lowest that kept both leads' crystals whole is given, whose start PET-MAD had put 0.01 J/m² over its own. The faces, their terminations and orientation, and the repeat were chosen, and not searched. The interfaces were kept sharp, so mixing and reaction weren't tried.", "resistance": "Landauer transmission at zero bias between two semi-infinite perfect crystals, from plane-wave PAW DFT in our DFT code, in r²SCAN, PBEsol and LAK (the meta-GGA of Lebeda, Aschebrock and Kümmel), all on one structure. The junction's potential comes from a slab of 110 atoms, with about 15 Å or more of each crystal, k-points that span 38 Å or more, a Gaussian smearing of 0.1 eV and no search for lower electronic states. Each crystal's potential comes from a bulk run of its own. The plane waves fade out smoothly around 510 eV in r²SCAN, 480 eV in PBEsol and 570 eV in LAK. The conductance per area, G, is averaged over the electrons' energies at 300 K, with the atoms at rest, and is summed over 156 inequivalent k-points in r²SCAN, on a fixed mesh of 22×14. With G₁ and G₂ the perfect crystals' ballistic conductances, the specific resistance is 1/G − (1/G₁ + 1/G₂)/2, a formula that takes the arriving electrons' directions to be randomised. 1 fΩ m² is 10⁻¹⁵ Ω m².", "adhesion": "The work of adhesion parts two materials. A bare lead is left with a perfect, pure face, for which any atoms come from or go to its bulk. Each half keeps the stack's plane lattice, and was shaken and relaxed by r²SCAN, with no search for reconstructions. The energies are single points with 54 k-points and 0.15 eV of smearing, extrapolated to none, each with a search for lower electronic states, which tries other magnetic orders in r²SCAN only. PBEsol and RPBE use r²SCAN's structures, scaled evenly to their own mean volume of the two leads."}, "checks_and_errors": {"resistance": "This method missed its lab check. On sharp joins of 27 pairs of elemental metals, the main method differed from the resistances measured in cold, mostly sputtered multilayers by a factor of 1.8 on average, with 16 too high, and several off by over threefold. A magnet counted by a quarter of the sum of its two spins' resistances. Without the 4 pairs that mix most in those samples the mean factor was 1.6. Where two pairs' measurements differ by over 75%, it ordered them rightly 83% of the time. Through a layer of h-BN it was many orders of magnitude under the one measurement, whose transferred sheet may not have been in clean contact. We found no usable measurement for a conducting liner, a residue or a compound's join. As a second code, SIESTA with TBtrans repeated 88 of our smaller junctions in PBEsol, on the same structures and by the same formula. Of those, 53 had a liner or residue, and 81 were drawn at random. It gave no result on 2 more. It hadn't finished 2 more. Our DFT code's whole resistance differed from SIESTA's by a median 1.9%, and by at most 17%.", "adhesion": "Works of adhesion missed our lab check, on 12 similar pairs, nearly all with Cu. Clean cells at 0 K differed from the measurements, most of which were made hot, by 99% of their size on average (10 too high).", "our_tests_of_these_stacks": "In 12 stacks, longer leads with refined k-points moved the resistance by under 4%, but by 9% through graphene. In eight, denser k-points moved the work by under 1%. Relaxing 4 Å more of each lead moved the work by up to 3%, and the resistance by up to 4% in six joins and by 5, 9 and 21% through three crystalline films. In 12 joins drawn at random, a search of twice the effort from another seed found a form over 0.01 J/m² lower once, by 0.02 J/m². Another orientation can change both values far more. ", "limits": "A real join is often rough, mixed or contaminated. A small repeat has no widely spaced misfit dislocations, and fixes the crystals' orientation and strain."}, "layers_in_r²SCAN": {"lower ZrN": {"crystal": "rock salt", "surface_cells": 3, "principal_strains_in_the_plane_percent": [0.8, -1.2], "strain_along_the_normal_percent": 0.1}, "upper Rh": {"crystal": "fcc", "surface_cells": 5, "principal_strains_in_the_plane_percent": [1.2, -0.7], "strain_along_the_normal_percent": -0.1, "least_angle_between_its_closest_rows_of_metal_atoms_and_those_of_the_crystal_below_deg": 14}, "atoms_added_to_the_lower_and_the_upper_lead's_perfect_face": [0, 0]}, "resistance": {"by_method": {"r²SCAN": {"specific_resistance_fOhm_m2": 8.36, "conductance_per_fOhm_m2": 0.1103, "perfect_crystal's_ballistic_conductance_per_fOhm_m2": {"lower ZrN": 1.05, "upper Rh": 2.21}, "percent_of_channels_reflected": {"lower ZrN": 89.5, "upper Rh": 95.0}, "percent_that_must_reflect_for_want_of_a_channel_at_the_same_wavevector_of_this_cell": {"lower ZrN": 0.0, "upper Rh": 53.0}, "change_in_the_resistance_on_every_other_k_point_percent": 2.2}, "PBEsol": {"specific_resistance_fOhm_m2": 7.05, "conductance_per_fOhm_m2": 0.1289, "perfect_crystal's_ballistic_conductance_per_fOhm_m2": {"lower ZrN": 1.04, "upper Rh": 2.2}, "percent_of_channels_reflected": {"lower ZrN": 87.6, "upper Rh": 94.1}, "percent_that_must_reflect_for_want_of_a_channel_at_the_same_wavevector_of_this_cell": {"lower ZrN": 0.0, "upper Rh": 53.0}, "change_in_the_resistance_on_every_other_k_point_percent": 0.8}, "LAK": {"specific_resistance_fOhm_m2": 9.28, "conductance_per_fOhm_m2": 0.1002, "perfect_crystal's_ballistic_conductance_per_fOhm_m2": {"lower ZrN": 1.05, "upper Rh": 2.24}, "percent_of_channels_reflected": {"lower ZrN": 90.4, "upper Rh": 95.5}, "percent_that_must_reflect_for_want_of_a_channel_at_the_same_wavevector_of_this_cell": {"lower ZrN": 0.0, "upper Rh": 53.0}, "change_in_the_resistance_on_every_other_k_point_percent": 0.8}}, "range_across_methods_as_percent_of_their_mean": 27.1, "what_it_adds_to_a_via_of_10_by_10_nm_in_r²SCAN_ohm": 83.6, "specific_resistance_if_the_join_scattered_every_electron_at_random_from_r²SCAN's_leads_fOhm_m2": 0.704}, "adhesion": {"lower ZrN | upper Rh": {"work_of_adhesion_J_m2": {"r²SCAN": 2.89, "PBEsol": 2.63, "RPBE": 2.04}, "work_functions_of_the_parted_faces_in_r²SCAN_eV": {"lower half": 2.13, "upper half": 5.13}}}, "with_copper_for_comparison": {"ZrN(001) | Cu(111)": {"specific_resistance_fOhm_m2": {"r²SCAN": 1.94, "PBEsol": 1.82, "LAK": 1.97}, "work_of_adhesion_J_m2": {"r²SCAN": 1.6, "PBEsol": 1.58, "RPBE": 0.95}}, "Cu(111) | Rh(111)": {"specific_resistance_fOhm_m2": {"r²SCAN": 0.422, "PBEsol": 0.427, "LAK": 0.418}, "work_of_adhesion_J_m2": {"r²SCAN": 3.27, "PBEsol": 3.48, "RPBE": 2.46}}}, "bonds_and_charges_in_r²SCAN": {"lower ZrN | upper Rh": {"spacing_of_the_two_first_layers_A": 2.61, "their_ranges_of_heights_A": [0.56, 0.07], "pairs_of_the_two_materials": {"N-Rh": {"shortest_A": 3.04}, "Zr-Rh": {"shortest_A": 2.61, "within_3.44_A": {"per_nm2": 35.0, "mean_A": 2.95}}}, "atoms_at_the_interface": {"lower ZrN": {"N": {"atoms": 3, "mean_bader_charge_e": -1.78, "mean_hirshfeld_moment_muB": 0.0}, "Zr": {"atoms": 3, "mean_bader_charge_e": 2.02, "mean_hirshfeld_moment_muB": 0.0}}, "upper Rh": {"Rh": {"atoms": 5, "mean_bader_charge_e": -0.34, "mean_hirshfeld_moment_muB": -0.01}}}}, "the leads' deeper relaxed planes": {"lower ZrN": {"N": {"atoms": 6, "mean_bader_charge_e": -1.93, "mean_hirshfeld_moment_muB": 0.0}, "Zr": {"atoms": 6, "mean_bader_charge_e": 2.1, "mean_hirshfeld_moment_muB": 0.0}}, "upper Rh": {"Rh": {"atoms": 10, "mean_bader_charge_e": 0.01, "mean_hirshfeld_moment_muB": -0.07}}}, "net_bader_charge_e_per_nm2": {"lower ZrN": 5.2, "upper Rh": -5.2}}, "notes": ["r²SCAN found moments of up to 0.3 μB in the stack and 0.5 μB in the upper half, counting the slab's far faces. The other methods' single points lost them, so those moments may be an artefact of r²SCAN."], "structure": {"about": "The relaxed slab. Its first 12 atoms and its next 10 are perfect crystal, which the lower and the upper lead continue.", "cell_A": [[4.6204, 0.0, 0.0], [-2.3102, 6.7989, 0.0], [0.0, 0.0, 34.0]], "atoms_A": [["N", 2.31, 0.0, 8.795], ["N", 0.0, 2.266, 8.795], ["N", 2.31, 4.533, 8.795], ["Zr", 0.0, 0.0, 8.795], ["Zr", 2.31, 2.266, 8.795], ["Zr", 0.0, 4.533, 8.795], ["N", 0.0, 0.0, 6.5], ["N", 2.31, 2.266, 6.5], ["N", 0.0, 4.533, 6.5], ["Zr", 2.31, 0.0, 6.5], ["Zr", 0.0, 2.266, 6.5], ["Zr", 2.31, 4.533, 6.5], ["Rh", 1.152, 5.428, 25.037], ["Rh", -1.159, 6.787, 25.037], ["Rh", 3.462, 1.348, 25.037], ["Rh", 1.152, 2.708, 25.037], ["Rh", -1.159, 4.068, 25.037], ["Rh", 2.702, 5.428, 27.229], ["Rh", 0.391, 6.787, 27.229], ["Rh", 0.391, 1.348, 27.229], ["Rh", 2.702, 2.708, 27.229], ["Rh", 0.391, 4.068, 27.229], ["N", -0.003, 0.0, 15.573], ["N", 2.309, 2.271, 15.572], ["N", -0.001, 4.529, 15.573], ["Zr", 2.352, 0.0, 16.105], ["Zr", -0.021, 2.265, 16.127], ["Zr", 2.291, 4.534, 16.128], ["N", 2.309, 0.0, 13.398], ["N", 0.001, 2.266, 13.387], ["N", 2.311, 4.533, 13.387], ["Zr", 0.005, 0.0, 13.485], ["Zr", 2.31, 2.268, 13.486], ["Zr", 0.0, 4.531, 13.486], ["N", 0.001, 0.0, 11.142], ["N", 2.311, 2.266, 11.141], ["N", 0.001, 4.532, 11.141], ["Zr", 2.311, 0.0, 11.053], ["Zr", 0.001, 2.266, 11.052], ["Zr", 2.311, 4.532, 11.052], ["Rh", 1.113, 5.434, 18.472], ["Rh", -1.198, 6.789, 18.403], ["Rh", 3.423, 1.348, 18.472], ["Rh", 1.124, 2.754, 18.462], ["Rh", -1.186, 4.027, 18.463], ["Rh", 2.67, 5.429, 20.676], ["Rh", 0.344, 6.79, 20.676], ["Rh", 0.361, 1.351, 20.676], ["Rh", 2.679, 2.711, 20.691], ["Rh", 0.368, 4.069, 20.69], ["Rh", -0.4, 5.427, 22.866], ["Rh", 1.908, 6.788, 22.861], ["Rh", 1.91, 1.349, 22.866], ["Rh", -0.397, 2.707, 22.877], ["Rh", 1.914, 4.069, 22.877]]}, "run_times": ["r²SCAN relaxation of a bulk crystal, in our DFT code (2 atoms): 6 s on 16 vCPUs (AMD EPYC).", "r²SCAN relaxation of a bulk crystal, in our DFT code (1 atoms): 6 s on 8 vCPUs (AMD EPYC).", "r²SCAN relaxation of the bulk crystals on their common plane lattice, in our DFT code (2 atoms): 43 s on 16 vCPUs (Intel Xeon).", "search for the stack's forms with the learned potentials PET-MAD-XS and PET-MAD, 2 runs (55 atoms): 299 to 334 s each on 16 vCPUs (AMD EPYC).", "r²SCAN relaxation of the stack, in our DFT code, 6 runs (53 to 55 atoms): 416 to 1,196 s each on 16 vCPUs (AMD EPYC, Intel Xeon).", "r²SCAN single point of a strained bulk crystal, in our DFT code (1 atoms): 56 s on 16 vCPUs (AMD EPYC).", "r²SCAN single point, in our DFT code, 3 runs (25 to 55 atoms): 369 to 2,922 s each on 16 vCPUs (Intel Xeon).", "r²SCAN relaxation of one of the parted halves, in our DFT code, 2 runs (25 to 30 atoms): 37 to 89 s each on 16 vCPUs (AMD EPYC, AMD EPYC 9755).", "PBEsol relaxation of a bulk crystal, in our DFT code (2 atoms): 11 s on 16 vCPUs (Intel Xeon).", "PBEsol relaxation of a bulk crystal, in our DFT code (1 atoms): 5 s on 8 vCPUs (AMD EPYC).", "PBEsol single point, in our DFT code, 3 runs (25 to 55 atoms): 205 to 370 s each on 16 vCPUs (Intel Xeon).", "RPBE relaxation of a bulk crystal, in our DFT code (2 atoms): 16 s on 16 vCPUs (Intel Xeon).", "RPBE relaxation of a bulk crystal, in our DFT code (1 atoms): 5 s on 8 vCPUs (AMD EPYC).", "RPBE single point, in our DFT code, 3 runs (25 to 55 atoms): 108 to 925 s each on 16 vCPUs (AMD EPYC, Intel Xeon).", "r²SCAN transmission in our DFT code (110 atoms): 56 s on one H100.", "PBEsol transmission in our DFT code (110 atoms): 40 s on one H100.", "LAK transmission in our DFT code (110 atoms): 52 s on one H100."]}